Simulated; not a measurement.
{"formula": "C9H27Ge4", "space_group": "R-3", "property": "relaxed structure and formation energy", "method": {"name": "r²SCAN+rVV10", "program": "dft", "known_error": "On molecular and organic crystals with hydrogen in our tests, none with a Hubbard U, it put 14 formation energies 0.1 eV per atom below their measured enthalpies, and made volumes 5% too small, on average. Its competing phases and elements may have used any of our builds. Put on one zero, their energies agreed within 0.13 meV per atom in nine of ten, but about one magnetic run in fifty ended in another state."}, "notes": ["The hull is built from a list of measured and predicted phases of these elements, in the same method. Most of those were relaxed by a learned potential and then loosely by DFT, which in a few left the potential's cell as it was.", "The formation energy leaves out zero-point energy, which matters with so much hydrogen.", "The cohesive energy is relative to free atoms, and not to free molecules.", "An organic compound can lie far above the hull and still keep, since its bonds change only over high barriers.", "The groups are judged by their atoms' distances, and leave out bonds to metals.", "A label such as Ge1 counts that element's sites, in the structure's order.", "The formation energy is relative to diamond Ge, graphite and H₂ molecules.", "Our list of phases has no other structure of this formula, so none was compared.", "In a crystal of molecules, the gap in r²SCAN+rVV10 was typically 35 to 45% narrower than by G₀W₀ in our tests."], "values": {"formation_energy_eV_per_atom": -0.142, "energy_above_hull_meV_per_atom": 75, "cohesive_energy_eV_per_atom": 3.86, "band_gap_eV": 4.44, "gap_is_direct": false, "least_direct_gap_eV": 4.47, "density_g_per_cm3": 1.8, "volume_Å3_per_atom": 9.82, "magnetic_order": "none", "covalent_groups_of_non_metals_per_formula_unit": {"CH3": 9}, "dimensions_of_bonding": 0, "is_polar": false, "nearest_neighbours_Å": {"C–H": 1.09, "Ge–C": 1.96, "Ge–Ge": 2.44}, "neighbours": {"Ge1": "4 Ge at 2.44 Å [tetrahedron, angles 106 to 113°]", "Ge2": "3 C (2 at 1.96 and 1 at 1.97 Å) and 1 Ge at 2.44 Å [GeC₃, with angles of 106, 107 and 108°]", "C1, C2 and C3": "3 H at 1.09 Å and 1 Ge at 1.96 to 1.97 Å", "H1, H2, H3, H4, H5, H6, H7, H8 and H9": "1 C at 1.09 Å"}, "lowest_mixture_of_other_formulas": [{"formula": "CH4", "space_group": "I-43m", "share_of_atoms": 0.844, "formation_energy_eV_per_atom": -0.258, "structure_is_from": "the Materials Project"}, {"formula": "Ge", "share_of_atoms": 0.1}, {"formula": "C", "share_of_atoms": 0.056}], "energy_above_that_mixture_meV_per_atom": 75}, "structure": {"cell": {"a": 15.719, "c": 11.017}, "sites": [["Ge", "6c", 0, 0, 0.1108], ["Ge", "18f", 0.0722, 0.1643, 0.1971], ["C", "18f", 0.0214, 0.7883, 0.7812], ["C", "18f", 0.0402, 0.8768, 0.3594], ["C", "18f", 0.0723, 0.5864, 0.7646], ["H", "18f", 0.0065, 0.7307, 0.8471], ["H", "18f", 0.0038, 0.7678, 0.0754], ["H", "18f", 0.0128, 0.7577, 0.6899], ["H", "18f", 0.0029, 0.5569, 0.8139], ["H", "18f", 0.0391, 0.1722, 0.641], ["H", "18f", 0.0581, 0.9378, 0.4211], ["H", "18f", 0.0589, 0.5452, 0.6804], ["H", "18f", 0.0747, 0.8359, 0.3937], ["H", "18f", 0.0974, 0.8466, 0.7922]], "relaxed_in": "r²SCAN+rVV10", "before_relaxation": {"source": "a measured one from the Crystallography Open Database", "space_group": "R-3", "cell": {"a": 15.968, "c": 11.19}, "sites": [["Ge", "6c", 0, 0, 0.1098], ["Ge", "18f", 0.0705, 0.1615, 0.1969], ["C", "18f", 0.0211, 0.7917, 0.7816], ["C", "18f", 0.0399, 0.8794, 0.3564], ["C", "18f", 0.0756, 0.587, 0.7686], ["H", "18f", 0.0101, 0.7437, 0.8433], ["H", "18f", 0.0113, 0.7765, 0.0855], ["H", "18f", 0.0118, 0.7619, 0.7025], ["H", "18f", 0.0145, 0.5591, 0.8128], ["H", "18f", 0.0274, 0.1727, 0.6503], ["H", "18f", 0.043, 0.9316, 0.4058], ["H", "18f", 0.0655, 0.5523, 0.6929], ["H", "18f", 0.0786, 0.8544, 0.3935], ["H", "18f", 0.0874, 0.846, 0.7881]]}}, "measured": ["Measured at 100 K: a = 15.968 Å and c = 11.190 Å (Hlina et al., Organometallics, 2010; COD 4066266). The relaxed volume is 4.6% smaller. In the measured cell, the relaxed fractional coordinates put every atom but H within 0.07 Å of its measured place, and every H within 0.28 Å. A measured place of H is often rough, above all where it was found with X-rays, which hardly see H and put it too near the atom that it is bonded to."], "notes_on_the_results": {"notes": ["DFT reaches this structure both by itself and after a learned potential has taken the relaxation's first steps. No distortion of lower symmetry was looked for, except any that an order of spins or orbitals brings, so the crystal may be unstable against one.", "The strongest bonds, judged by their lengths, form separate Ge₈C₁₈H₅₄ groups, and the shortest contact between those is H–H at 2.39 Å. Between atoms other than H it is C–C at 3.64 Å.", "No moments survive from a start with parallel spins.", "The band gap is indirect, from the zone-boundary point k = (0.5, 0.5, 0) to a point near k = (0, 0, 0.3). The least direct gap lies at a point near k = (0, 0, 0.3). Here k is in the reciprocal axes of the conventional cell."]}, "run_times": {"relaxation_and_ground_state": ["The learned potential PET-MAD, first guess at the structure, which DFT may not use (80 atoms): 82 s on 4 vCPUs (AMD EPYC).", "r²SCAN+rVV10 single point, 2 runs (80 atoms, 3×3×3 k-mesh, spin-polarised): 20 to 22 s each on 16 vCPUs (Intel Xeon).", "r²SCAN+rVV10 relaxation, 3 runs (80 atoms): from 18 s (2×2×2 k-mesh, 7 steps) to 45 s (3×3×3 k-mesh, 9 steps) on 16 vCPUs (Intel Xeon), summing to 86 s.", "r²SCAN+rVV10 single point with band energies, 2 runs (80 atoms, 3×3×3 k-mesh): 33 s (bands at 27 k-points) and 45 s (bands at 36 k-points) on 16 vCPUs (Intel Xeon).", "Together these used 60 vCPU-minutes."]}}